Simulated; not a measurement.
{"formula": "TiAl3", "space_group": "I4/mmm", "property": "dilute substitutional solute", "of": {"solute": "Ni"}, "method": {"name": "r²SCAN supercell, relaxed in a fixed cell and corrected for its strain", "program": "dft", "known_error": "In pure non-magnetic metals, plain r²SCAN missed 22 measured heats of solution by 0.13 eV on average and up to 0.5, 32 changes of volume by 0.6 Å³ and up to 3.8, with transition metals' the worst, and 18 bindings with a vacancy by 0.07 eV and up to 0.2, and all three heats at saturation were 0.3 to 0.7 eV too high; no compound was checked."}, "notes": ["One atom of Ni took the place of one of Ti or Al in a supercell of 64 atoms that repeats every 10.8 Å, and the atoms were relaxed in the fixed cell. Each of three unlike sites was calculated.", "No site between the atoms was calculated. Each relaxation kept its starting symmetry, so a lower form with less would have been missed. Zero-point motion and the entropy of vibrations are left out.", "An element's sites are numbered in the order in which the structure lists them."], "caution": "The crystal's structure or ground state is in some doubt; see the notes after the results.", "structure": {"cell": {"a": 3.824, "c": 8.562}, "sites": [["Ti", "2a", 0, 0, 0], ["Al", "2b", 0, 0, 0.5], ["Al", "4d", 0, 0.5, 0.25]], "relaxed_in": "r²SCAN", "starting_structure": "a calculated one from the Materials Project"}, "values": {"replaces": "Ti", "heat_of_solution_from_its_element_eV": -0.42, "chemical_potential_of_the_replaced_atom_for_that_heat_from_its_element_eV": -1.72, "heat_of_solution_at_saturation_eV": 1.23, "change_of_volume_Å3_per_solute_atom": -6.2}, "ground_state": {"method": "r²SCAN", "program": "dft", "energy_above_hull_meV_per_atom": 9, "magnetic_order": "none"}, "notes_on_the_results": {"notes": ["Its heat of solution on Ti is −0.42 eV, counted from ferromagnetic fcc Ni (space group Fm-3m), so dissolving it gives off heat. That is for the growth of the host that favours the solute most, with a chemical potential, counted from the element at 0 K, of −1.72 eV for Ti, in equilibrium with elemental Al. It would be 0.28 eV on Al2 and 0.89 eV on Al1, in the growth that favours each. So those differences aren't site preferences. In a growth in which the host is poorest in Ti, the Ni prefers the site of Ti to that of Al2 by 1.01 eV. In a growth in which the host is poorest in Al, the Ni prefers the site of Al2 to that of Ti by 0.24 eV. At saturation the heat on Ti is 1.23 eV, with chemical potentials, counted from the elements at 0 K, of −1.55 eV for Ni and −1.63 eV for Ti, in equilibrium with solid NiAl₃ from the Materials Project. The higher that is, the less dissolves.", "Relaxing moves the nearest atoms: 12 Al by between 0.09 Å inwards and 0.02 Å outwards. By the cell's stress and the host's bulk modulus, each atom of Ni would shrink the crystal by 6.2 Å³, or 40% of a mean atom's volume. The Ni has next to no moment.", "The remaining notes are on the crystal's structure and ground state.", "The crystal lies 9 meV per atom above another structure of this formula, in space group I4/mmm too but with its atoms arranged differently."]}, "run_times": {"this_property": ["Choice of a supercell: 3 s on 16 vCPUs (AMD EPYC).", "r²SCAN single point, 3 runs (4 atoms, 2,304 k-points): 6 to 8 s each on 4 vCPUs, summing to 21 s.", "r²SCAN single point, 6 runs (64 atoms): from 21 s (16 k-points, spin-polarised) to 92 s (144 k-points, spin-polarised) on 16 vCPUs (AMD EPYC), summing to 4.6 min.", "r²SCAN relaxation in a fixed cell, 11 runs (64 atoms, 16 k-points): from 18 s (5 steps) to 61 s (spin-polarised, 5 steps) on 16 vCPUs, summing to 6.3 min.", "Together these used 3.0 vCPU-hours.", "Its runs, timed or not, include those on the perfect crystal, but not any shared ones behind its elements' energies and its competing phases."]}}